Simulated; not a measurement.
{"material": "amorphous Zr₆₀Mg₄₀ oxide", "nominal_atomic_percent": {"Mg": 15.38, "O": 61.54, "Zr": 23.08}, "how_its_cells_were_made": "The learned potential PET-MAD-S 1.6 cooled 6 melts of about 100 atoms (starting temperature 3400 to 4000 K) at 75 to 710 K/ps, with its pressure corrected to DFT's, to 45% of their starting temperature, and then to 300 K in a few ps. VASP, in r²SCAN+rVV10 without spin, then relaxed each glass's atoms and volume at 0 K. Springs kept the hot anions from pairing. So fast a quench leaves more disorder than a real glass has, and the composition may really crystallise or unmix.", "cells": 6, "density": {"method": "The volume that VASP's r²SCAN+rVV10 gave after the learned potential's quench.", "known_error": "It was 4% from the measured density (root mean square) in 45 oxide glasses and dense films.", "g_per_cm3": 4.81}, "thermal_conductivity": {"method": "Calculated by the harmonic theory of Allen and Feldman, in r²SCAN+rVV10 without spin, by our plane-wave PAW DFT code. That relaxed each cell's atoms again at its volume, to 0.003 eV/Å, and found its force constants by perturbation theory, at 500 eV and Γ. They were interpolated to 4×4×4 wavevectors, with the long-ranged forces of the Born charges. A mode's diffusivity sums its couplings to the others by the heat flux, and we gave that sum's delta function a Gaussian's standard deviation of 1.2 meV, which is four spacings of the lower half of the modes. The modes have Bose–Einstein statistics, and the structure is frozen at every temperature. Anharmonicity, the long free paths of sound waves, any electrons' heat and a film's interfaces are left out.", "known_error": "It usually reads low, and it failed its check on films. For about 55 bulk oxide glasses at room temperature, it gave a median 0.8 of the measured value, and 0.65 to 1.1 for eight in ten. About a quarter of those were measured as diffusivities, which we multiplied by our own heat capacities. For 19 oxide and nitride films the median was 0.8 too, but that range was 0.5 to 1.6, and it predicted the changes between one laboratory's films no better than assuming none. In–Zn and In–Ga–Zn oxides read 0.45 to 0.75, and no oxide of Hf or Zr could be checked. Other temperatures are nearly unchecked, and the cold values can be much lower still, as Si₃N₄'s was at 100 K.", "numerical_tests": "In tests on three to fourteen oxide cells each, other k-points, a higher cutoff or HSE06 moved the value at 300 K by under 2%. Twice the atoms moved Al₂O₃'s by 2%, and SiO₂'s by −1 ± 8%. VASP's force constants, with our own sum, agreed within 3% in two cells.", "cautions": ["Some of these results are doubtful; see the notes after them."], "at_300_k_w_per_m_k": 1.11, "its_standard_error_over_the_cells": 0.01, "by_cell_at_300_k_w_per_m_k": {"1": 1.09, "2": 1.15, "3": 1.09, "4": 1.13, "5": 1.12, "6": 1.11}, "thermal_diffusivity_at_300_k_mm2_per_s": 0.426, "by_temperature_w_per_m_k": {"100 K": 0.514, "150 K": 0.751, "200 K": 0.92, "250 K": 1.03, "300 K": 1.11, "400 K": 1.21, "500 K": 1.26, "600 K": 1.29}, "notes_on_the_results": {"cautions": ["In cell 3, the Bragg reflections are near or over our limit for a glass, so there may be some crystalline order."]}}, "minimum_thermal_conductivity": {"method": "Cahill and Pohl's formula, for comparison, with the speeds of sound from Voigt's averages of VASP's r²SCAN+rVV10 elastic constants. For those a learned potential proposed how the ions follow a strain.", "known_error": "For about 75 oxides and nitrides, the value at 300 K was a median 1.0 times the measured one, and 0.7 to 1.6 for eight in ten. Such cells' Young's moduli average about a fifth under the measured ones, so the speeds are probably a tenth low.", "longitudinal_and_transverse_speeds_km_per_s": [6.36, 3.32], "at_300_k_w_per_m_k": 1.2, "at_high_temperature_w_per_m_k": 1.4}, "thermodynamics": {"method": "Our harmonic sums over the same r²SCAN+rVV10 modes of our DFT code, at constant volume.", "known_error": "They weren't checked against measurements. They leave out anharmonicity, expansion, the glass transition and the configurational entropy.", "heat_capacity_j_per_g_k": {"100 K": 0.196, "150 K": 0.321, "200 K": 0.42, "250 K": 0.492, "300 K": 0.544, "400 K": 0.608, "500 K": 0.644, "600 K": 0.665}, "vibrational_entropy_at_300_k_j_per_k_and_mole_of_atoms": 18.0, "zero_point_energy_mev_per_atom": 69.2}, "vibrations": {"method": "Our sums over the same harmonic r²SCAN+rVV10 modes and Allen–Feldman diffusivities of our DFT code, with the cells pooled. A participation ratio is 1 where all atoms share a mode's energy equally.", "known_error": "They weren't checked against measurements. In four cells of various glasses, VASP's wavenumbers agreed within about 5 cm⁻¹ (root mean square). So small a cell describes the lowest band poorly, and overstates a localised mode's participation ratio.", "columns": ["per cent of the modes", "their mean diffusivity in mm²/s", "per cent of the conductivity at 300 K", "their mean participation ratio at Γ", "per cent of the infrared intensity at Γ, by the Born charges of every cell"], "by_wavenumber_per_cm": {"0 to 50": [0.8, 1.668, 4.2, 0.17, 0.1], "50 to 100": [4.4, 0.738, 10.0, 0.29, 1.0], "100 to 150": [7.7, 0.571, 13.2, 0.32, 2.1], "150 to 200": [8.8, 0.492, 12.7, 0.36, 3.6], "200 to 250": [8.5, 0.455, 10.9, 0.42, 7.6], "250 to 300": [8.9, 0.423, 10.2, 0.45, 10.5], "300 to 350": [9.0, 0.395, 9.0, 0.46, 13.5], "350 to 400": [9.1, 0.375, 8.2, 0.45, 14.3], "400 to 450": [8.7, 0.341, 6.6, 0.43, 12.7], "450 to 500": [8.0, 0.305, 5.0, 0.4, 12.0], "500 to 550": [7.1, 0.276, 3.7, 0.35, 9.7], "550 to 600": [5.8, 0.238, 2.4, 0.3, 5.6], "600 to 650": [4.0, 0.21, 1.3, 0.26, 2.7], "650 to 700": [3.3, 0.224, 1.0, 0.25, 1.6], "700 to 750": [3.2, 0.246, 1.0, 0.22, 1.6], "750 to 800": [1.9, 0.194, 0.4, 0.11, 1.0], "800 to 850": [0.5, 0.102, 0.1, 0.04, 0.4]}}, "dielectric_response": {"method": "Perturbation theory in r²SCAN+rVV10 by our DFT code, on a shifted 2×2×2 mesh, with the ions' part from the harmonic modes at Γ. One soft mode can dominate that part in a cell, so these are medians over every cell.", "known_error": "These weren't themselves checked against measurements. In 356 oxide cells both constants were a median 2% above those of a method in VASP, whose static constant erred by about 25% against measured oxides. That one was 1.6 to 1.8 times too high for five of nine films with much La or Zr, and only 0.4 to 0.6 of the four highest measured constants, those of Nb₂O₅, SrTa₂O₆, LaLuO₃ and a bismuth borate.", "electronic_dielectric_constant": 4.14, "static_dielectric_constant": 22.2, "mean_born_charges_e": {"Mg": 2.14, "O": -2.4, "Zr": 4.99}}, "notes_on_the_results": {"remarks": ["1 of the 6 melts showed Bragg peaks at first, and ended amorphous only when cooled again, faster."]}, "run_times": ["r²SCAN+rVV10 relaxation, perturbation theory with a field and Allen–Feldman sums in our DFT code, 6 runs (99 to 101 atoms): 486 to 608 s each on 16 vCPUs (AMD EPYC)."]}